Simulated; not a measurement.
{"formula": "Na2InNpSe4", "space_group": "P2/m", "property": "orbital make-up of the electronic states", "method": {"name": "r²SCAN+rVV10, with Löwdin's projections of the states", "program": "our DFT code", "known_error": "In our tests on 61 crystals, our DFT code and VASP agreed within 0.05 eV on a centre and 1 point on a share nine times in ten, but another choice of orbitals often changes a share by 10 to 60% of itself, and typically moves a centre by 0.1 eV, or by 0.3 for an early metal's d and 0.7 for a metal's p."}, "notes": ["Our DFT code projects the states on free atoms' orbitals, made orthogonal by Löwdin's method, and our own script averages over energy, so counts and shares are approximate.", "A shell's centre is the mean energy of the middle 80% of its filled states, over all its element's atoms, and its marks are the means around their 10% and 90% points. Its count includes its share of the bonds, so a formally empty shell has one too.", "Energies are from the Fermi level, and states are counted down to −12 eV, or −17 for In 5s, In 5p, Np 6d and Se 4p. A shell may have gaps between its marks, so its centre is a mean and needn't be a level. Weight in a distant band can pull a mark far out, and the centre too.", "In reality the 5f states of Np are much changed by spin–orbit coupling and by correlation, which are left out, so their figures are only a rough guide.", "Densities of states are of both spins, and are converged to about 5%, except beside narrow peaks and in dips. Those at the Fermi level are averaged over about 0.1 eV, so beside a steep edge they take in its tail.", "The rest of the states lies in shells that aren't named, such as most elements' outer s, or in no orbital, as between the atoms. Most metals' empty p shells aren't projected on, so their neighbours' counts and shares take in part of that weight.", "The d shell of Np is wide enough to take in part of the neighbours' states, so its weight in the filled states and at the Fermi level can be too high.", "These states are calculated without spin–orbit coupling, which would split In 5p and Se 4p.", "The remaining notes are on the crystal's structure and ground state.", "A partly filled 5f shell has several states in r²SCAN, and a calculation can end in one that is up to 0.1 eV per atom above the lowest, with another gap and another ranking of the magnetic orders.", "The ground state's moments on neptunium are the spins alone, without the orbital moments that spin–orbit coupling brings. The real moments on neptunium, and their order, may be quite different, or they may vanish.", "r²SCAN puts the filled 5f levels of neptunium too high and the empty ones too low, which can close a gap, and then makes its magnetic order unreliable.", "r²SCAN+rVV10 can give a metal moments that are too large, or that the real one lacks, and can choose the wrong order."], "caution": "The crystal's structure or ground state is in some doubt; see the notes after the results.", "structure": {"cell": {"a": 7.198, "b": 4.09, "c": 7.279, "beta": 109.24}, "sites": [["Na", "1a", 0, 0, 0], ["Na", "1e", 0.5, 0.5, 0], ["In", "1f", 0, 0.5, 0.5], ["Np", "1g", 0.5, 0, 0.5], ["Se", "2m", 0.2293, 0, 0.7266], ["Se", "2n", 0.247, 0.5, 0.2623]], "relaxed_in": "r²SCAN+rVV10", "starting_structure": "a calculated one from the Alexandria database"}, "values": {"filled_shells": {"In 5s": {"electrons_per_atom": 1.0, "centre_eV": -6.55, "lower_mark_eV": -11.4, "upper_mark_eV": -3.7}, "In 5p": {"electrons_per_atom": 1.5, "centre_eV": null, "lower_mark_eV": null, "upper_mark_eV": -3.1}, "Np 6d": {"electrons_per_atom": 2.0, "centre_eV": null, "lower_mark_eV": null, "upper_mark_eV": -2.1}, "Np 5f": {"electrons_per_atom": 4.2, "centre_eV": -0.87, "lower_mark_eV": -2.3, "upper_mark_eV": -0.5}, "Se 4p": {"electrons_per_atom": 4.7, "centre_eV": -3.02, "lower_mark_eV": -4.8, "upper_mark_eV": -2.0}}, "states_at_the_fermi_level_per_eV_per_atom": 0.14, "mean_states_per_eV_per_atom_in_ranges_from_the_fermi_level": {"−1.5 to 0 eV": 0.33, "−0.3 to 0 eV": 0.11, "0 to 0.3 eV": 0.12, "0 to 1.5 eV": 0.4}, "shares_at_the_fermi_level_percent": {"Np 5f": 37, "Se 4p": 27, "In 5s": 18, "Np 6d": 11, "the rest": 6}, "states_at_the_fermi_level_per_eV_per_atom_of_its_element": {"In 5s": 0.19, "In 5p": 0.004, "Np 6d": 0.12, "Np 5f": 0.41, "Se 4p": 0.076}}, "ground_state": {"method": "r²SCAN+rVV10", "program": "our DFT code", "energy_above_hull_meV_per_atom": 37, "magnetic_order": "ferromagnetic", "kind_of_order_is_decided_in_this_method": false}, "notes_on_the_results": {"notes": ["Part of In 5p lies far down, among the s bands, which pull its lower mark down to −13.4 eV, and can pull its centre too, which comes out at −6.35 eV, so neither is given as a value.", "Part of Np 6d lies far down, among the s bands, which pull its lower mark down to −13.1 eV, and can pull its centre too, which comes out at −4.68 eV, so neither is given as a value.", "Within 1.5 eV of the Fermi level the density of states, per eV and atom and averaged over about 0.1 eV, is highest (1.27) at +1.30 eV. Unaveraged, it is under 0.002, as in a gap or a very light band, from about −1.64 to −0.99 eV.", "The remaining notes are on the crystal's structure and ground state.", "The magnetic order is undecided, since the lowest states are too close to rank with confidence."]}, "run_times": {"this_property": ["Our DFT code, r²SCAN+rVV10 single point with density of states (8 atoms, 270 k-points, 1,600-point k-mesh for the density of states, spin-polarised): 3.1 min on 16 vCPUs (Intel Xeon)."]}}